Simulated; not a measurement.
{"material": "amorphous Hf₀.₈Al₀.₂O₁.₉ on monolayer WSe₂", "family": "amorphous insulators on monolayer channels", "design": {"channel": "WSe2", "host": "Hf", "guest": "Al", "share": 0.2, "nitrogen": 0}, "what": "one periodic stack of amorphous Hf₀.₈Al₀.₂O₁.₉ and monolayer WSe₂, with two interfaces", "formula": "Al8Hf32W12H8O80Se24", "method": "A stack is periodic, with one perfect trigonal prismatic sheet of 12 formula units between the two faces of a film of the insulator. The film was melted and quenched alone by the learned potential PET-MAD, with every mass set to 25 u, and four hydrogens on each face, which extra anions balance (two H₂O in an oxide). Restraints kept it within 21 Å, the anions apart, and each hydrogen on an anion near its face. That potential, with D3's dispersion, laid the sheet on the film and set the stack's height. Then r²SCAN+rVV10 relaxed its atoms for up to about eight steps at Γ, and r²SCAN at one other k-point lined up the sheet and the film's middle by the potentials at their atoms. The insulator's edges are medians over 6 cells of the glass alone, which PET-MAD quenched and r²SCAN relaxed. They are from PBE0 with 1/ε∞ of exact exchange, in one snapshot of PET-MAD's zero-point and 300 K vibrations. The sheet is cut from the 2H crystal, as r²SCAN+rVV10 relaxes that. Its edges are the free sheet's in HSE06, each moved as spin–orbit coupling moves r²SCAN's. The code is our DFT code, but for the crystal, the spin–orbit shifts and the glass's ε∞, which are VASP's.", "check_against_measurements": {"summary": "This method failed its check, against 20 barriers for holes by photoemission on MoS₂ and WS₂ of one or more layers. A change of insulator was 1.31 eV off (root mean square), where 0.5 was allowed and predicting no change gives 1.28. The values were 1.0 eV off, and the worst, one each of TiO₂ and ZnO, 2.5 eV. Three changes of channel on silica were 0.95 eV off, against 0.57. Six conduction edges by internal photoemission were from 0.4 eV too low to 1.4 eV too high. These figures are from before hydrogen was tethered to the anions in the melt. The channel's gap, which the barrier for electrons subtracts, is unchecked, as are the density, the permittivity and the bonds.", "properties": {}}, "caveats": ["The barriers rest on the dipoles of the film's faces, which the potential and the assumed amount of hydrogen set, and the standard errors leave that out. The potential feels no long-range field, and nothing keeps a film unpolarised. So a stack's barriers are for the film's middle, between faces whose own can differ by 2 eV. An insulator that is grown on a sheet may meet it quite differently, and its screening of the sheet's gap isn't included.", "A stack has a gap if r²SCAN gives it over 0.3 eV at its one k-point. The others are averaged in, and the mean is unsound if they are the majority.", "By our own rule, a cell is partly crystallised if its cations' strongest Bragg peak is over half a perfect crystal's. Glassy ones have 0.15 to 0.4 of it, and some lie between.", "The hybrid's gaps of these glasses can miss those of real films by about 2 eV either way. Silica's is 9.9 eV against a measured 8.9 (Afanas'ev and Stesmans, 2000).", "The quick quench leaves defects in some films, such as molecules of water, or silicon with under four anions."], "this_stack": {"electron_barrier_ev": 1.447, "hole_barrier_ev": 3.18, "r2scan_gap_at_one_k_point_ev": 2.229}, "mean_of_all_stacks": {"electron_barrier_ev": 1.504, "hole_barrier_ev": 3.123, "percent_with_a_gap": 100.0}, "partly_crystallised": false, "strongest_bragg_peak_of_the_cations": 0.271, "closest_pair_across_without_hydrogen": {"atoms": "Se–O", "angstrom": 2.86}, "hydrogens_on_no_anion": 0, "oxygens_with_two_or_more_hydrogens": 0, "quench_ps": 14.4, "structure_from_learned_potential": {"lattice_angstrom": [[11.424, 0.0, 0.0], [-5.712, 9.894, 0.0], [0.0, 0.0, 22.441]], "sites_fractional": [["W", 0.1667, 0.649, 0.0747], ["Se", 0.8327, 0.3165, 0.0011], ["Se", 0.8306, 0.3134, 0.1487], ["W", 0.332, 0.981, 0.0732], ["Se", 0.9996, 0.6479, 0.001], ["Se", 0.9996, 0.6502, 0.1483], ["W", 0.1669, 0.1479, 0.0745], ["Se", 0.8314, 0.8131, 0.9995], ["Se", 0.8326, 0.8154, 0.1485], ["W", 0.3321, 0.4814, 0.075], ["Se", 0.0014, 0.149, 0.0015], ["Se", 0.9981, 0.1467, 0.1483], ["W", 0.4982, 0.8135, 0.0729], ["Se", 0.1655, 0.4812, 0.0008], ["Se", 0.1654, 0.4822, 0.1497], ["W", 0.499, 0.3147, 0.0744], ["Se", 0.165, 0.9813, 0.999], ["Se", 0.1662, 0.9809, 0.1483], ["W", 0.6656, 0.6481, 0.0748], ["Se", 0.3329, 0.3154, 0.0004], ["Se", 0.3324, 0.3146, 0.1487], ["W", 0.8328, 0.98, 0.0732], ["Se", 0.4986, 0.6462, 0.9999], ["Se", 0.4989, 0.649, 0.1484], ["W", 0.6653, 0.1479, 0.0735], ["Se", 0.3318, 0.8139, 0.9994], ["Se", 0.3342, 0.8166, 0.148], ["W", 0.8322, 0.4822, 0.0753], ["Se", 0.4991, 0.1484, 0.9998], ["Se", 0.4987, 0.1468, 0.1475], ["W", 0.9989, 0.8153, 0.0739], ["Se", 0.6665, 0.4823, 0.0012], ["Se", 0.6651, 0.4813, 0.149], ["W", 0.9991, 0.3155, 0.0753], ["Se", 0.6664, 0.9818, 0.9989], ["Se", 0.6657, 0.9793, 0.1451], ["O", 0.7436, 0.9622, 0.8082], ["Hf", 0.7325, 0.2955, 0.7126], ["O", 0.6195, 0.3381, 0.8797], ["Hf", 0.7423, 0.1805, 0.4843], ["Al", 0.1297, 0.7881, 0.5637], ["O", 0.8486, 0.3881, 0.4931], ["Hf", 0.058, 0.4824, 0.3219], ["O", 0.7199, 0.0096, 0.3639], ["O", 0.4367, 0.147, 0.6383], ["O", 0.6697, 0.4091, 0.6507], ["Hf", 0.855, 0.5779, 0.3455], ["Hf", 0.4745, 0.5861, 0.7562], ["O", 0.6344, 0.2081, 0.5512], ["O", 0.4022, 0.745, 0.4451], ["Hf", 0.7788, 0.4189, 0.5726], ["O", 0.1705, 0.286, 0.5585], ["O", 0.2198, 0.5641, 0.6582], ["Hf", 0.3821, 0.7484, 0.633], ["O", 0.9041, 0.0768, 0.7217], ["O", 0.8242, 0.8541, 0.4232], ["O", 0.8987, 0.5414, 0.865], ["O", 0.0512, 0.0391, 0.7983], ["O", 0.6877, 0.1003, 0.6753], ["O", 0.1976, 0.9103, 0.7595], ["O", 0.8645, 0.654, 0.4335], ["Hf", 0.0309, 0.561, 0.4815], ["O", 0.2895, 0.9475, 0.5816], ["O", 0.0351, 0.077, 0.4551], ["Hf", 0.1261, 0.1776, 0.7268], ["O", 0.642, 0.4681, 0.5253], ["Hf", 0.2756, 0.7856, 0.7839], ["O", 0.2406, 0.5249, 0.3511], ["Hf", 0.5804, 0.5715, 0.5805], ["Hf", 0.4563, 0.3118, 0.6776], ["O", 0.5278, 0.7769, 0.7039], ["O", 0.5862, 0.4505, 0.406], ["O", 0.9837, 0.518, 0.3935], ["Hf", 0.874, 0.1621, 0.6356], ["O", 0.3984, 0.1907, 0.4001], ["O", 0.4645, 0.5278, 0.4891], ["Hf", 0.7499, 0.6138, 0.7045], ["O", 0.5565, 0.7742, 0.2879], ["O", 0.097, 0.2969, 0.788], ["O", 0.6555, 0.0594, 0.2592], ["O", 0.4656, 0.9098, 0.8037], ["O", 0.0964, 0.6101, 0.7633], ["O", 0.5353, 0.6582, 0.3859], ["O", 0.4172, 0.3791, 0.6002], ["Hf", 0.6798, 0.6534, 0.4411], ["Al", 0.9376, 0.5175, 0.7935], ["Hf", 0.8859, 0.1808, 0.8028], ["O", 0.8107, 0.5032, 0.7478], ["O", 0.2006, 0.8088, 0.8604], ["Hf", 0.6077, 0.9614, 0.7472], ["Hf", 0.5189, 0.3376, 0.3298], ["Al", 0.8573, 0.0289, 0.4132], ["O", 0.1424, 0.9549, 0.3918], ["O", 0.0147, 0.8729, 0.5413], ["O", 0.4512, 0.4397, 0.8105], ["O", 0.9663, 0.5917, 0.5617], ["Hf", 0.1412, 0.4633, 0.7362], ["Hf", 0.7205, 0.1882, 0.3259], ["O", 0.5064, 0.4766, 0.2844], ["O", 0.9168, 0.2971, 0.3045], ["O", 0.6766, 0.7379, 0.5228], ["Al", 0.3942, 0.8324, 0.5088], ["Hf", 0.0624, 0.2582, 0.4886], ["O", 0.9082, 0.2199, 0.8871], ["O", 0.5234, 0.8656, 0.5657], ["O", 0.436, 0.9472, 0.3613], ["O", 0.5593, 0.2809, 0.7484], ["O", 0.6361, 0.1812, 0.411], ["O", 0.9037, 0.2063, 0.5472], ["O", 0.0806, 0.8084, 0.6392], ["O", 0.2572, 0.7211, 0.5572], ["O", 0.7498, 0.6688, 0.328], ["O", 0.3804, 0.1858, 0.5194], ["O", 0.3149, 0.1244, 0.8622], ["Hf", 0.1831, 0.1394, 0.3827], ["O", 0.4438, 0.9993, 0.4868], ["Hf", 0.4705, 0.2817, 0.8255], ["O", 0.4264, 0.6076, 0.598], ["O", 0.1026, 0.0483, 0.656], ["O", 0.9976, 0.098, 0.3468], ["Al", 0.5888, 0.6441, 0.3083], ["Hf", 0.5352, 0.8489, 0.3636], ["O", 0.8515, 0.3368, 0.6374], ["Hf", 0.9438, 0.8777, 0.6213], ["Hf", 0.4486, 0.343, 0.4736], ["O", 0.7241, 0.3902, 0.3239], ["O", 0.7059, 0.1631, 0.7827], ["Hf", 0.8579, 0.8835, 0.7841], ["Al", 0.4434, 0.0996, 0.5585], ["O", 0.2975, 0.2269, 0.3061], ["Hf", 0.1584, 0.9517, 0.84], ["O", 0.1517, 0.4739, 0.4771], ["O", 0.6829, 0.688, 0.7755], ["O", 0.3009, 0.1685, 0.7286], ["O", 0.5536, 0.5373, 0.6848], ["Al", 0.6878, 0.8925, 0.5447], ["Hf", 0.0027, 0.8585, 0.4532], ["Al", 0.4545, 0.068, 0.4145], ["O", 0.7232, 0.9911, 0.4806], ["O", 0.8161, 0.9632, 0.6019], ["O", 0.9248, 0.3647, 0.761], ["Hf", 0.2633, 0.4215, 0.6184], ["O", 0.8945, 0.8127, 0.7106], ["O", 0.1184, 0.7646, 0.4789], ["O", 0.9041, 0.2095, 0.4291], ["O", 0.3445, 0.8614, 0.6922], ["O", 0.7722, 0.6763, 0.6181], ["O", 0.5351, 0.1807, 0.2923], ["O", 0.0691, 0.2953, 0.6673], ["O", 0.2625, 0.3221, 0.4334], ["Hf", 0.2516, 0.9802, 0.6701], ["O", 0.3137, 0.6077, 0.7789], ["Hf", 0.3311, 0.5449, 0.4295], ["O", 0.9983, 0.6029, 0.2878], ["O", 0.3029, 0.3954, 0.707], ["O", 0.9387, 0.8156, 0.8504], ["H", 0.281, 0.2712, 0.2732], ["H", 0.6648, 0.9799, 0.2593], ["H", 0.9771, 0.1459, 0.3168], ["H", 0.4672, 0.0887, 0.2835], ["H", 0.7141, 0.4075, 0.8796], ["H", 0.9619, 0.5681, 0.8976], ["H", 0.9039, 0.7216, 0.8617], ["H", 0.9904, 0.2542, 0.9096]]}, "structure_after_r2scan": {"lattice_angstrom": [[11.424, 0.0, 0.0], [-5.712, 9.894, 0.0], [0.0, 0.0, 22.441]], "sites_fractional": [["W", 0.1786, 0.6319, 0.0733], ["Se", 0.8435, 0.2998, 0.9993], ["Se", 0.8419, 0.296, 0.1485], ["W", 0.3439, 0.9637, 0.072], ["Se", 0.0109, 0.6307, 1.0], ["Se", 0.0119, 0.6324, 0.1477], ["W", 0.1787, 0.1316, 0.0734], ["Se", 0.8422, 0.7954, 0.9989], ["Se", 0.8443, 0.7983, 0.1482], ["W", 0.344, 0.4639, 0.0739], ["Se", 0.0123, 0.1314, 0.9997], ["Se", 0.0102, 0.1303, 0.1477], ["W", 0.5102, 0.7969, 0.0721], ["Se", 0.1771, 0.4639, 0.9994], ["Se", 0.1765, 0.4646, 0.1484], ["W", 0.5108, 0.2975, 0.0735], ["Se", 0.1759, 0.9644, 0.9981], ["Se", 0.1783, 0.9642, 0.1473], ["W", 0.6769, 0.6309, 0.0743], ["Se", 0.3454, 0.2988, 0.9989], ["Se", 0.3443, 0.2974, 0.1481], ["W", 0.844, 0.9632, 0.0725], ["Se", 0.5105, 0.6292, 0.9988], ["Se", 0.5099, 0.632, 0.1479], ["W", 0.6774, 0.1308, 0.0726], ["Se", 0.3438, 0.7968, 0.9976], ["Se", 0.3456, 0.799, 0.1473], ["W", 0.8438, 0.4643, 0.0745], ["Se", 0.511, 0.1317, 0.998], ["Se", 0.5103, 0.129, 0.1466], ["W", 0.0102, 0.7981, 0.0732], ["Se", 0.6781, 0.4655, 0.0003], ["Se", 0.6769, 0.4638, 0.149], ["W", 0.0093, 0.2978, 0.0738], ["Se", 0.6778, 0.9643, 0.9975], ["Se", 0.6773, 0.9624, 0.1454], ["O", 0.7308, 0.9627, 0.7986], ["Hf", 0.726, 0.3005, 0.711], ["O", 0.6042, 0.3335, 0.8761], ["Hf", 0.7427, 0.1894, 0.4845], ["Al", 0.1273, 0.7933, 0.5647], ["O", 0.8529, 0.3969, 0.495], ["Hf", 0.0592, 0.4914, 0.3235], ["O", 0.7191, 0.0165, 0.3644], ["O", 0.4312, 0.1532, 0.6379], ["O", 0.6641, 0.415, 0.6492], ["Hf", 0.8569, 0.5855, 0.3482], ["Hf", 0.4694, 0.5906, 0.7549], ["O", 0.6322, 0.2147, 0.5509], ["O", 0.3994, 0.7505, 0.4453], ["Hf", 0.7784, 0.4294, 0.5724], ["O", 0.1654, 0.2874, 0.5604], ["O", 0.2175, 0.5745, 0.6592], ["Hf", 0.3777, 0.757, 0.6329], ["O", 0.9064, 0.0871, 0.7189], ["O", 0.8244, 0.8625, 0.4245], ["O", 0.8861, 0.5376, 0.8651], ["O", 0.0437, 0.0397, 0.7961], ["O", 0.6855, 0.1072, 0.6726], ["O", 0.1976, 0.9142, 0.7606], ["O", 0.8645, 0.6616, 0.4361], ["Hf", 0.0373, 0.571, 0.4843], ["O", 0.2984, 0.9431, 0.5857], ["O", 0.0355, 0.0827, 0.4561], ["Hf", 0.1236, 0.1843, 0.7275], ["O", 0.6397, 0.4748, 0.5263], ["Hf", 0.2689, 0.7859, 0.7886], ["O", 0.2409, 0.5316, 0.3525], ["Hf", 0.577, 0.5801, 0.5801], ["Hf", 0.4513, 0.3187, 0.6762], ["O", 0.5226, 0.7782, 0.7022], ["O", 0.5799, 0.4537, 0.4089], ["O", 0.9885, 0.5293, 0.3962], ["Hf", 0.8719, 0.17, 0.6353], ["O", 0.3968, 0.1954, 0.4018], ["O", 0.4617, 0.5338, 0.4913], ["Hf", 0.7455, 0.6189, 0.7033], ["O", 0.5561, 0.7802, 0.2894], ["O", 0.0883, 0.3007, 0.7866], ["O", 0.6616, 0.0701, 0.2582], ["O", 0.4586, 0.8998, 0.8106], ["O", 0.0892, 0.612, 0.7656], ["O", 0.5324, 0.6634, 0.3875], ["O", 0.4132, 0.3868, 0.598], ["Hf", 0.6796, 0.6589, 0.4408], ["Al", 0.9283, 0.5188, 0.7938], ["Hf", 0.872, 0.1778, 0.7984], ["O", 0.8082, 0.5101, 0.7454], ["O", 0.1901, 0.8096, 0.8621], ["Hf", 0.5818, 0.9618, 0.7445], ["Hf", 0.5189, 0.3444, 0.3317], ["Al", 0.8572, 0.0364, 0.4129], ["O", 0.1404, 0.9595, 0.3927], ["O", 0.0192, 0.8833, 0.5434], ["O", 0.4426, 0.4425, 0.8083], ["O", 0.9658, 0.6027, 0.5629], ["Hf", 0.133, 0.4676, 0.736], ["Hf", 0.7198, 0.1949, 0.326], ["O", 0.5066, 0.4825, 0.2863], ["O", 0.9174, 0.3075, 0.307], ["O", 0.6737, 0.7456, 0.5224], ["Al", 0.3879, 0.8364, 0.5086], ["Hf", 0.0627, 0.2639, 0.4893], ["O", 0.8979, 0.1958, 0.8834], ["O", 0.519, 0.8711, 0.5655], ["O", 0.438, 0.9551, 0.361], ["O", 0.5559, 0.2921, 0.7466], ["O", 0.6349, 0.1877, 0.4116], ["O", 0.9023, 0.2121, 0.5473], ["O", 0.0832, 0.8165, 0.6408], ["O", 0.2482, 0.7161, 0.5545], ["O", 0.7442, 0.6719, 0.335], ["O", 0.3738, 0.1855, 0.521], ["O", 0.3016, 0.1251, 0.8615], ["Hf", 0.1834, 0.1448, 0.3835], ["O", 0.4399, 0.0039, 0.4867], ["Hf", 0.4559, 0.2808, 0.8225], ["O", 0.4234, 0.617, 0.5989], ["O", 0.1046, 0.0542, 0.6572], ["O", 0.997, 0.1038, 0.3482], ["Al", 0.5863, 0.6492, 0.3101], ["Hf", 0.5342, 0.8549, 0.3647], ["O", 0.8493, 0.3459, 0.6366], ["Hf", 0.9425, 0.8859, 0.6222], ["Hf", 0.4443, 0.347, 0.4772], ["O", 0.7249, 0.398, 0.3283], ["O", 0.6899, 0.163, 0.7798], ["Hf", 0.8482, 0.8846, 0.783], ["Al", 0.4425, 0.1028, 0.559], ["O", 0.2964, 0.2348, 0.3079], ["Hf", 0.1478, 0.9522, 0.8404], ["O", 0.153, 0.4785, 0.4793], ["O", 0.6776, 0.6902, 0.7743], ["O", 0.3011, 0.1763, 0.7313], ["O", 0.5497, 0.5432, 0.6831], ["Al", 0.6846, 0.8993, 0.5445], ["Hf", 0.0026, 0.8674, 0.4548], ["Al", 0.4534, 0.0736, 0.4144], ["O", 0.7203, 0.9989, 0.4809], ["O", 0.8147, 0.9685, 0.6015], ["O", 0.9139, 0.3659, 0.7607], ["Hf", 0.2594, 0.4301, 0.6177], ["O", 0.8911, 0.8179, 0.7102], ["O", 0.1191, 0.7742, 0.4798], ["O", 0.9048, 0.2163, 0.4299], ["O", 0.3654, 0.8828, 0.6978], ["O", 0.7716, 0.6834, 0.6171], ["O", 0.5364, 0.19, 0.2926], ["O", 0.067, 0.3064, 0.6666], ["O", 0.261, 0.3271, 0.4347], ["Hf", 0.2516, 0.9866, 0.6726], ["O", 0.307, 0.6092, 0.7783], ["Hf", 0.3313, 0.5504, 0.4305], ["O", 0.9969, 0.6102, 0.2898], ["O", 0.2997, 0.3993, 0.7047], ["O", 0.9283, 0.8175, 0.8501], ["H", 0.2821, 0.2796, 0.2746], ["H", 0.6653, 0.9875, 0.2581], ["H", 0.9771, 0.1469, 0.3158], ["H", 0.4706, 0.1009, 0.279], ["H", 0.6986, 0.4023, 0.8797], ["H", 0.9493, 0.5629, 0.8977], ["H", 0.8914, 0.724, 0.8629], ["H", 0.9809, 0.2289, 0.9053]]}, "definitions": "The barrier for holes is the channel's valence edge less the insulator's, and that for electrons is the insulator's conduction edge less the channel's. By our own rule, the glass's valence edge passes over one filled level for every 20 anions, which in oxides usually puts it 0.2 to 0.7 eV under the highest, and with nitrogen can put it further. Its conduction edge passes over up to as many empty levels that are spread over fewer than ten atoms.", "run_times": ["r²SCAN and HSE06 on the channel in our DFT code, 2 runs (3 to 12 atoms): 24 to 45 s each on 16 vCPUs (AMD EPYC, Intel Xeon).", "melt, quench and vibrations of the glass with PET-MAD, 6 runs (116 atoms): 1,861 to 2,797 s each on 4 vCPUs (AMD EPYC).", "r²SCAN relaxation of the glass in our DFT code, 6 runs (116 atoms): 190 to 754 s each on 16 vCPUs (AMD EPYC, Intel Xeon).", "levels of the glass in our DFT code, once with HSE06 and twice with dielectric-dependent PBE0, 6 runs (116 atoms): 586 to 992 s each on 16 vCPUs (AMD EPYC, Intel Xeon).", "melt and quench of the film with PET-MAD, 16 runs (128 atoms): 2,129 to 2,770 s each on 4 vCPUs (AMD EPYC).", "relaxation of the sheet on the film with PET-MAD and D3, 16 runs (164 atoms): 267 to 908 s each on 4 vCPUs (AMD EPYC, Intel Xeon).", "r²SCAN+rVV10 relaxation of the stack in our DFT code, 16 runs (164 atoms): 98 to 241 s each on 16 vCPUs (AMD EPYC, Intel Xeon)."]}